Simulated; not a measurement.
{"title": "The binding of Mo–C pairs in Cu", "host": {"structure": "face-centred cubic", "space_group": "Fm-3m (225)", "sites_in_the_supercell": 108, "its_shortest_side_Å": 10.7}, "method": "Plane-wave PAW DFT in VASP 6.6.1, at 0 K and with no zero-point energy, in one periodic supercell of the ideal crystal. The learned potential PET-MAD proposed starts, and r²SCAN relaxed them. PBEsol and RPBE are single points on those structures, scaled to each one's own volume, and might themselves prefer others. All three share r²SCAN's corrections for a denser k-mesh and for elastic images. Relaxations were at a fixed lattice, at 420 eV on a 2×2×2 shifted mesh. The pairs' began shaken, and any symmetry that they nearly ended with was then made exact. The guests' values are from final single points at 500 eV, on a 4×4×4 shifted mesh, with Gaussian smearing of 0.2 eV extrapolated to none. The denser mesh is 6×6×6 shifted, with r²SCAN's density held, so VASP warns of its stress and forces, which aren't used. The potential relaxed 33 placings of the pair, and r²SCAN 2 of those: the nearest few, and the potential's lowest. So a lower form, or a bound one further apart, can have been missed. Sites are compared without the correction for images, with a replaced atom going to the bulk. Alone, Mo was relaxed with spin. No lone moment over 0.15 μB lasted, and the pairs ran without spin. A run with spin began with a few cycles of PBEsol+U, which aren't meant to converge, so that its moments started full. No value has a U.", "definitions": "A binding energy is the total energy of the two lone guests' cells, less that of the pair's cell and the perfect one, so it's positive where they attract. It's corrected for each cell's elastic energy with its periodic images, by point dipoles in an anisotropic continuum, from r²SCAN's stresses and stiffness in all three methods. Each guest is on the site that r²SCAN found lowest for it alone, of those listed as tried, and may shift in a pair. Only the lowest place of each sort is given, and another, such as a second kind of void, can lie within 0.03 eV. The host lacks only the atoms that the guests replace. No further vacancy, antisite or third guest takes part, and nothing precipitates, though any of those may lie far lower. Spins are collinear, with no spin–orbit coupling. A relaxation volume is that by which the free crystal would swell, and a moment is that in the atom's own sphere. A guest's neighbours are the host's atoms up to 0.35 Å beyond its nearest. A lone guest's offset of under 0.1 Å from its site may only be left from a shaken start.", "lab_check": "Pairs of a substitutional and an interstitial guest missed our mark against measurements. For O with Ti, V and Ta in Nb, r²SCAN binds too weakly by 0.19, 0.14 and 0.24 eV (27, 25 and 80%), so its mean error is 37% of their mean binding, where the mark was 30%. The signs and the order are right. Those measurements (Lauf and Altstetter, Acta Metall. 27, 1979) rest on a model of trapping in alloys of a few per cent. No other host, and no interstitial but O, was checked.", "known_errors": "The cell's size is probably the largest error. Going from 108 to 256 atoms moved r²SCAN's binding energy of the closest pair by 0.004 eV (2%) for Al–Al in Cu and 0.005 (10%) for Cu–Cu in Al, but by 0.08 (48%) for Ti–O in Al, whose greatest fell by 0.06 (60%). So one of under about 0.1 eV may be the cell's, even where the methods agree. Relaxing at the coarser settings can leave 0.02 eV, which is 20% of a weak binding of 0.1 eV. In five cases, denser meshes moved r²SCAN's by up to 0.024 eV (at most 14% of a case's largest), and the other two methods', with the shared correction, by up to 0.04 (at most 42%). In two, a higher cutoff with harder datasets moved them by up to 0.008 eV (5%). Those tests moved a lone guest's relaxation volume by up to 1.3 Å³ (20%). A harder search with the same potential, from another seed, found no lower pair in 6 of 6 cases. All these tests were in Al or Cu, but for one of the self-consistent mesh in Mo. Halving the smearing moves a binding energy by 0.005 eV on average (5% of a weak one), and by up to 0.025. No second code has repeated these values.", "host's_volume_per_atom_Å³": {"r²SCAN": 11.39, "PBEsol": 11.31, "RPBE": 12.41}, "lone_guests_in_r²SCAN": {"Mo": {"site": "in place of Cu", "neighbours_Å": "12 Cu at 2.57", "off_its_site_Å": 0.0, "Bader_charge": 0.54, "moment_μB": 0.01, "relaxation_volume_Å³": 5.7, "principal_elastic_dipoles_eV": [5.8, 5.8, 5.8]}, "C": {"site": "between the sites", "other_sites_tried_eV_above_it": {"off-centre in a vacancy of Cu": 0.98}, "neighbours_Å": "6 Cu at 1.91", "Bader_charge": -0.93, "relaxation_volume_Å³": 9.6, "principal_elastic_dipoles_eV": [9.8, 9.8, 9.8]}}, "pairs": [{"distance_Å": 1.88, "binding_energy_eV": {"r²SCAN": 1.282, "PBEsol": 1.23, "RPBE": 1.344}, "of_which_the_corrections_eV": {"for_images": 0.031, "to_the_densest_mesh": -0.03}, "r²SCAN": {"shared_neighbours": 4, "change_in_relaxation_volume_Å³": 0.8, "host's_largest_move_Å": 0.16, "Mo": {"neighbours_Å": "4 Cu at 2.55, 4 Cu at 2.61, 4 Cu at 2.73", "off_its_site_Å": 0.1, "Bader_charge": 0.78}, "C": {"neighbours_Å": "1 Cu at 1.91, 4 Cu at 1.95", "Bader_charge": -1.04}}}, {"distance_Å": 4.09, "binding_energy_eV": {"r²SCAN": 0.033, "PBEsol": 0.033, "RPBE": 0.051}, "of_which_the_corrections_eV": {"for_images": 0.021, "to_the_densest_mesh": -0.016}, "r²SCAN": {"shared_neighbours": 1, "change_in_relaxation_volume_Å³": 0.2, "host's_largest_move_Å": 0.16, "Mo": {"neighbours_Å": "1 Cu at 2.54, 1 Cu at 2.55, 2 Cu at 2.56, 3 Cu at 2.57, 1 Cu at 2.58, 4 Cu at 2.59", "off_its_site_Å": 0.04, "Bader_charge": 0.54}, "C": {"neighbours_Å": "1 Cu at 1.89, 1 Cu at 1.90, 4 Cu at 1.91", "Bader_charge": -0.94}}}], "greatest_binding_energy_of_these_eV": {"r²SCAN": 1.282, "PBEsol": 1.23, "RPBE": 1.344}, "the_methods'_agreement": {"the_closest_form": "attracts in r²SCAN, PBEsol and RPBE", "each_method's_lowest_form": "attracts in r²SCAN, PBEsol and RPBE", "methods_that_prefer_another_form_than_r²SCAN's_by_over_0.02_eV": "none"}, "pairing_constant": {"about": "The number of pairs over the product of the lone guests' numbers, all three counted per host atom, in a dilute solution at equilibrium. It's summed over the listed forms that bind, each by its number of orientations, and has no vibrational or magnetic entropy, so it's good only to an order of magnitude at best. It's less sure where a lone guest rattles on its site, as F does in Cu, whose 24 orientations could as well count as one. The guests may not move fast enough to reach it.", "log10_at_100_°C": {"r²SCAN": 18.1, "PBEsol": 17.4, "RPBE": 18.9}, "log10_at_400_°C": {"r²SCAN": 10.4, "PBEsol": 10.0, "RPBE": 10.8}}, "atoms_near_r²SCAN's_lowest_pair_Å": "Mo 0.00 0.00 0.00; C 0.00 0.00 1.88; Cu 0.00 0.00 3.79; Cu 1.95 0.00 1.92; Cu -1.95 0.00 1.92; Cu 0.00 1.95 1.92; Cu 0.00 -1.95 1.92; Cu 1.87 0.00 -1.74; Cu -1.87 0.00 -1.74; Cu 0.00 1.87 -1.74; Cu 0.00 -1.87 -1.74; Cu 1.85 1.85 0.06; Cu -1.85 1.85 0.06; Cu 1.85 -1.85 0.06; Cu -1.85 -1.85 0.06; Cu 1.81 1.81 3.70; Cu -1.81 1.81 3.70; Cu 1.81 -1.81 3.70; Cu -1.81 -1.81 3.70", "run_times": ["a reference's energy against its size, by r²SCAN in VASP (1 atoms): 138 s on 32 vCPUs (AMD EPYC).", "a reference's energy against its size, by PBEsol in VASP (1 atoms): 50 s on 32 vCPUs (AMD EPYC).", "a reference's energy against its size, by RPBE in VASP (1 atoms): 55 s on 32 vCPUs (AMD EPYC).", "a relaxation by r²SCAN at the quick settings, in VASP, 8 runs (108 to 109 atoms): 539 to 3,181 s each on 32 vCPUs (AMD EPYC, Intel Xeon).", "the strained host, for its stiffness, by r²SCAN in VASP, 6 runs (1 atoms): 391 to 592 s each on 32 vCPUs (AMD EPYC).", "tests of the perfect cell for a distortion and a moment, by r²SCAN in VASP (108 atoms): 4,659 s on 32 vCPUs (AMD EPYC).", "a single point by r²SCAN at the final settings, and on a denser mesh with its density held, in VASP, 6 runs (108 to 109 atoms): 1,331 to 8,154 s each on 32 vCPUs (AMD EPYC, Intel Xeon).", "a search with the learned potential PET-MAD, 6 runs: 54 to 161 s each on 8 vCPUs (AMD EPYC, Intel Xeon).", "a single point by PBEsol at the final settings, in VASP, 5 runs (108 to 109 atoms): 366 to 2,210 s each on 32 vCPUs (AMD EPYC, Intel Xeon).", "a single point by RPBE at the final settings, in VASP, 5 runs (108 to 109 atoms): 449 to 2,496 s each on 32 vCPUs (AMD EPYC, Intel Xeon)."]}